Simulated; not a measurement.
{"formula": "La2AgPtO6", "space_group": "C2/m", "property": "relaxed structure and formation energy", "method": {"name": "r²SCAN", "program": "our DFT code", "known_error": "On oxides and halides in our tests, it missed measured formation enthalpies by 0.07 eV per atom and volumes by 1% on average. Its competing phases and elements may have used any of our builds. Put on one zero, their energies agreed within 0.13 meV per atom in nine of ten, but about one magnetic run in fifty ended in another state."}, "notes": ["A learned potential took the relaxation's first steps, and DFT finished it. No distortion of lower symmetry was looked for, except any that an order of spins or orbitals brings, so the crystal may be unstable against one.", "The values with spin–orbit coupling rest on a further run, with no atom moved and the spins started along c. All the others leave it out. In our tests on six compounds, our DFT code and VASP differed by 0.01 eV per atom on average in the coupling's effect on the formation energy.", "The hull is built from a list of measured and predicted phases of these elements, in the same method. Most of those were relaxed by a learned potential and then loosely by DFT, which in a few left the potential's cell as it was.", "In our tests the cohesive energies of 22 transition metals missed by 0.4 eV per atom on average, and a compound carries its elements' errors in proportion.", "A label such as O1 counts that element's sites, in the structure's order.", "The formation energy is relative to fcc Ag, double hcp La, fcc Pt and O₂ molecules.", "Our list of phases has no other structure of this formula, so none was compared.", "Its gap is called direct or indirect in the zone of the magnetic cell, which is twice as large as the crystal's primitive cell and folds its bands.", "r²SCAN can choose the wrong magnetic order, or give one to a crystal that really has none."], "caution": "Some of these results are doubtful; see the notes after them.", "structure": {"cell": {"a": 10.309, "b": 5.497, "c": 5.643, "beta": 119.99}, "sites": [["Ag", "2a", 0, 0, 0], ["La", "4i", 0.2448, 0, 0.7295], ["Pt", "2d", 0, 0.5, 0.5], ["O", "4i", 0.2874, 0, 0.1777], ["O", "8j", 0.0764, 0.255, 0.3354]], "relaxed_in": "r²SCAN", "before_relaxation": {"source": "a calculated one from the Alexandria database", "space_group": "C2/m", "cell": {"a": 10.423, "b": 5.542, "c": 5.69, "beta": 118.78}, "sites": [["Ag", "2a", 0, 0, 0], ["La", "4i", 0.2437, 0, 0.727], ["Pt", "2d", 0, 0.5, 0.5], ["O", "4i", 0.2947, 0, 0.1733], ["O", "8j", 0.0823, 0.2554, 0.3418]]}}, "values": {"formation_energy_eV_per_atom": -2.103, "energy_above_hull_meV_per_atom": 54, "cohesive_energy_eV_per_atom": 5.45, "band_gap_eV": 0.4, "gap_is_direct": false, "least_direct_gap_eV": 0.5, "density_g_per_cm3": 8.11, "volume_Å3_per_atom": 13.85, "magnetic_order": "antiferromagnetic", "kind_of_order_is_decided_in_this_method": true, "net_moment_μB_per_formula_unit": 0.0, "formation_energy_with_spin_orbit_eV_per_atom": -2.114, "band_gap_with_spin_orbit_eV": 0.35, "dimensions_of_bonding": 3, "is_polar": false, "nearest_neighbours_Å": {"Pt–O": 2.01, "Ag–O": 2.16, "La–O": 2.34}, "neighbours": {"Ag": "6 O (4 at 2.16 and 2 at 2.61 Å) [AgO₆ octahedron, uneven bonds, angles 79 to 101°]", "La": "7 O (5 at 2.34 to 2.46 and 2 at 2.85 Å) [3 more O at 3.36 to 3.44 Å]", "Pt": "6 O (4 at 2.01 and 2 at 2.03 Å) [PtO₆ octahedron, angles 84 to 96°]", "O1": "1 Pt at 2.03 Å, 3 La (1 at 2.34 and 2 at 2.85 Å) and 1 Ag at 2.61 Å", "O2": "1 Pt at 2.01 Å, 1 Ag at 2.16 Å (Pt–O–Ag 142°) and 2 La at 2.45 and 2.46 Å"}, "shortest_distances_of_other_pairs_Å": {"La–Pt": 3.46, "Ag–La": 3.54, "La–La": 3.81, "Ag–Pt": 3.94}, "lowest_mixture_of_other_formulas": [{"formula": "La3Pt3O11", "space_group": "Pn-3", "share_of_atoms": 0.567, "formation_energy_eV_per_atom": -2.091, "structure_is_from": "the Materials Project"}, {"formula": "La2AgO4", "space_group": "I4/mmm", "share_of_atoms": 0.311, "formation_energy_eV_per_atom": -2.733, "structure_is_by_analogy": true}, {"formula": "LaAg2O4", "space_group": "C2/c", "share_of_atoms": 0.078, "formation_energy_eV_per_atom": -1.489, "structure_is_by_analogy": true}, {"formula": "Ag3O", "space_group": "P-31m", "share_of_atoms": 0.044, "formation_energy_eV_per_atom": -0.128, "structure_is_from": "the Materials Project"}], "energy_above_that_mixture_meV_per_atom": 54}, "notes_on_the_results": {"notes": ["Through its 6 O, Ag shares edges with 6 La, and corners with 2 La and 6 Pt. Through its 7 O, La shares edges with 3 Ag, 4 La and 3 Pt, and corners with 1 Ag, 2 La and 1 Pt. Through its 6 O, Pt shares edges with 6 La, and corners with 6 Ag and 2 La.", "Without a U, the gap in r²SCAN of a compound with moments on an open d shell can be several times too narrow."]}, "run_times": {"relaxation_and_ground_state": ["The learned potential PET-MAD, first guess at the structure, which DFT may not use (10 atoms): 14 s on 4 vCPUs (AMD EPYC).", "Our DFT code, r²SCAN single point, 4 runs (10 atoms): from 11 s (135 k-points, light settings) to 14 s (135 k-points, spin-polarised, light settings) on 4 vCPUs (AMD EPYC), summing to 50 s.", "Our DFT code, r²SCAN single point, 9 runs (spin-polarised): from 9 s (20 atoms, 64 k-points, light settings) to 24 s (20 atoms, 160 k-points) on 16 vCPUs (AMD EPYC), summing to 1.9 min.", "Our DFT code, r²SCAN relaxation (10 atoms, 294 k-points, spin-polarised, 7 steps): 25 s on 16 vCPUs (AMD EPYC).", "Our DFT code, r²SCAN single point with band energies, 3 runs (20 atoms, spin-polarised): from 15 s (48 k-points, bands at 15 k-points) to 69 s (160 k-points, bands at 260 k-points) on 16 vCPUs (AMD EPYC), summing to 1.9 min.", "Our DFT code, r²SCAN+SOC single point with band energies (20 atoms, 48 k-points, bands at 15 k-points): 53 s on 16 vCPUs (AMD EPYC).", "Together these used 85 vCPU-minutes."]}}